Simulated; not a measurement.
{"formula": "CaAl4O7", "space_group": "C2/c", "property": "point defect", "of": {"defect": "Gd on Ca's site"}, "method": {"name": "HSE06 supercell at one k-point, with the atoms held where r²SCAN left them after a search in PBEsol, and corrected for its size, with the 4f electrons of Gd held in the core, as many as Gd³⁺ has", "program": "VASP 6.6.1, with our DFT code for the band gap and the permittivities, and pydefect 0.10.1 for the correction", "known_error": "This sort of defect wasn't checked systematically, but donors' levels deeper than 0.1 eV were 0.3 eV from measured ones on average, and anion vacancies' 0.5 eV; any level at which the 4f shell of Gd gains or loses an electron is missing, and so is any charge that needs one."}, "notes": ["Charges from +1 to −1 were calculated, in a supercell of 96 atoms whose images lie 10.4 Å apart. There, at one mean-value k-point, away from Γ, VASP relaxed nine defect structures with PBEsol, and then, with r²SCAN, the best at each charge that the defect held. A relaxation stops, often at its first step in the second functional, once it is predicted to gain under 4 meV more in the first or 8 meV in the second, and that gain is counted. One that runs out of steps may have up to 50 meV left. The size correction (after Kumagai and Oba) uses a static permittivity of 6.2 to 13.5 by axis.", "Only the nearest neighbours are listed, so longer bonds may be left out.", "The remaining notes are on the crystal's structure and ground state.", "The gap in r²SCAN is typically 20 to 30% too narrow, by our tests."], "caution": "Some of these results are doubtful; see the notes after them.", "values": {"host_band_gap_eV": 5.83, "stable_charges": [1, 0], "transition_levels": [{"charges": "+1/0", "above_valence_band_eV": 5.73, "below_conduction_band_eV": 0.09, "kind": "shallow donor"}]}, "structure": {"cell": {"a": 12.855, "b": 8.876, "c": 5.449, "beta": 106.51}, "sites": [["Ca", "4e", 0, 0.1937, 0.25], ["Al", "8f", 0.1204, 0.4405, 0.7442], ["Al", "8f", 0.1632, 0.0861, 0.8038], ["O", "4e", 0, 0.4681, 0.25], ["O", "8f", 0.1152, 0.0532, 0.0689], ["O", "8f", 0.1185, 0.2549, 0.6489], ["O", "8f", 0.1929, 0.4436, 0.0808]], "relaxed_in": "r²SCAN", "starting_structure": "a measured one from the Crystallography Open Database"}, "ground_state": {"method": "r²SCAN", "program": "our DFT code", "energy_above_hull_meV_per_atom": 3, "magnetic_order": "none"}, "notes_on_the_results": {"notes": ["VASP then ran HSE06 on three of the defect's structures and on the perfect cell, with the atoms held. Those are the states that were stable in r²SCAN or might become so, and the hybrid hasn't tested any other charge. The valence-band top is the perfect cell's highest level, moved by r²SCAN's step from its k-point to the true top, and the gap of 5.8 eV is HSE06's by our DFT code.", "As the Fermi level rises through the gap, the defect's charge goes from +1 to 0. (+1/0) is shallow: no deeper state of its electron was found, and a hydrogen-like model with a calculated band mass of 0.44 free-electron masses binds it by roughly 0.091 eV. No negative state was found to be stable in the gap (though the crossing (+1/−1) lies only 0.18 eV inside the conduction band).", "Counting from the valence-band top, the study from r²SCAN's energies, in the same gap, has (+1/0) shallow, about 0.091 eV from the conduction-band bottom by a hydrogen-like model.", "At a charge of +1, it has 7 O at 2.28 to 2.70 Å, where Ca had 5 O at 2.34 to 2.44 Å.", "In HSE06 some of the charge is in a band at a charge of 0, so that state is left out.", "The 4f electrons of Gd are held in the core, so any band edge, level or trapping that they would bring is left out. At a charge of −1 the extra electrons spread widely from each of the search's usual starting structures that settled in PBEsol, whose conduction band lies too low. So four distorted starting structures were relaxed again at a k-point where that band lies 0.84 eV higher. The lowest structure that kept those electrons localised was relaxed in r²SCAN at the usual k-point, and kept them there too.", "These further numbers aren't settled. A state at a charge of 0 isn't counted, since some of the charge is in a band. If it is counted, then by HSE06's own states, at +1, 0 and −1, (+1/0) lies 0.11 eV inside the conduction band. The energy of so spread an electron depends on the cell. At its one k-point, the perfect crystal's lowest empty level lies 0.53 eV above the conduction-band bottom, and the electron gains up to 0.11 eV by exchange with itself.", "A shallow level's depth isn't the hybrid's own, since the model takes its mass and permittivity from the study in r²SCAN. HSE06 often makes so wide a gap too narrow, by a few tenths of an eV or, in the widest, by over 2 eV, so levels may lie further from one edge or both than is given, and one just inside the true gap may be missed."]}, "run_times": {"this_property": ["Our DFT code, r²SCAN single point (24 atoms, 36 k-points): 13 s on 4 vCPUs (AMD EPYC).", "Our DFT code, HSE06 single point (24 atoms, 30 k-points): 58 s on 16 vCPUs (AMD EPYC).", "Our DFT code, r²SCAN single point with band energies (24 atoms, 60 k-points, bands at 4 k-points): 16 s on 4 vCPUs (AMD EPYC).", "Our DFT code, r²SCAN DFPT Γ-point phonons, permittivity and Born charges with their ground state (24 atoms, 36 k-points, further k-points of its own for the field's response): 36 s on 16 vCPUs (AMD EPYC).", "pydefect, finite-size charge corrections, 12 runs: 2 to 3 s each on 4 vCPUs, summing to 29 s.", "Its runs, timed or not, include those on the perfect crystal, and the semilocal search for the defect's structures."]}}